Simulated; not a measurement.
{"formula": "CuNi2(PO4)2", "space_group": "P2_1/c", "property": "surface energy and band edges", "of": {"face": "(0 1 1)", "termination": "Ni, with half a plane of O at 0.11 Å and O at 0.53 Å beneath it as cut"}, "method": {"name": "r²SCAN+U (U = 2.4 eV on Ni) on a slab, with HSE06 for the band edges that are marked so", "program": "dft", "known_error": "Magnets with a gap are untested, and on ten faces of other crystals ionisation energies were on average 0.8 eV too low in r²SCAN and 0.4 eV off in HSE06, and up to 1.7 and 1.1 too low. No slab in those tests had a U."}, "notes": ["The slab was started in the crystal's magnetic order, and no other was tried at the face.", "The band edges are the crystal's own, and leave out the face's states in the gap.", "The moments are sizes, for each element's outermost atoms, however deep those lie. Each is within a sphere whose radius is about 0.4 of its atom's shortest bond, so a change in that bond at the face changes the value by that alone.", "The cut isn't flat, but goes round some atoms.", "With a U, the d or f electrons at a face may have several states, and no other was sought.", "The slab is bare and stoichiometric. A learned potential (PET-OMat) chose its cut and starting positions, from which r²SCAN+U relaxed it, with its middle held. A reconstruction may have been missed.", "The remaining notes are on the crystal's structure and ground state.", "r²SCAN+U can choose the wrong magnetic order, or give one to a crystal that really has none."], "caution": "Some of these results are doubtful; see the notes after them.", "structure": {"cell": {"a": 4.67, "b": 9.453, "c": 7.89, "beta": 125.63}, "sites": [["Cu", "2a", 0, 0, 0], ["Ni", "4e", 0.1763, 0.1247, 0.649], ["P", "4e", 0.3414, 0.6776, 0.3503], ["O", "4e", 0.0826, 0.584, 0.1598], ["O", "4e", 0.2195, 0.6699, 0.8258], ["O", "4e", 0.2963, 0.1748, 0.1163], ["O", "4e", 0.3874, 0.6121, 0.5458]], "relaxed_in": "r²SCAN+U (U = 2.4 eV on Ni)", "starting_structure": "a calculated one from the Materials Project", "slab": {"atoms": 78, "thickness_A": 15.9, "surface_cell": {"a": 4.67, "b": 11.42, "gamma": 89.6}}}, "values": {"surface_energy_J_per_m2": 0.72, "ionisation_energy_eV": 6.52, "electron_affinity_eV": 4.82, "ionisation_energy_hse06_eV": 7.52, "electron_affinity_hse06_eV": 3.6, "gap_at_face_eV": 1.57, "empty_surface_states_below_conduction_bottom_eV": 0.12, "tensile_surface_stress_averaged_over_directions_N_per_m": 0.0, "outer_atoms_move_out_from_slab_middle_A": {"Ni": -0.39}, "moment_within_spheres_of_topmost_atoms_μB": {"Ni": 1.61, "Cu": 0.69}, "their_moment_within_spheres_in_the_crystal_μB": {"Ni": 1.71, "Cu": 0.7}}, "ground_state": {"method": "r²SCAN+U", "program": "dft", "energy_above_hull_meV_per_atom": 0, "magnetic_order": "ferrimagnetic"}, "notes_on_the_results": {"notes": ["Those differ slightly, which adds to the error of any difference between the runs, and can by itself fail a check.", "The cut breaks 11.2 Ni–O (2.03 to 2.06 Å) bonds per nm², besides 3.7 Cu–O (2.68 Å) contacts, for the two new faces together.", "The remaining notes are on the crystal's structure and ground state.", "The crystal has moments on Cu, which has no U, and in our tests on such compounds the gap in r²SCAN+U was typically a third of HSE06's."]}, "run_times": {"this_property": ["The learned potential PET-OMat, first guess at the structure, which DFT may not use (26 atoms): 11 s on 4 vCPUs (AMD EPYC).", "The learned potential PET-OMat, screening and relaxations of candidate slabs, 5 runs: from 8 s (at most 96 atoms) to 9.1 min (at most 96 atoms, 10 faces) on 16 vCPUs (AMD EPYC), summing to 18 min.", "r²SCAN+U relaxation in a fixed cell, 4 runs (spin-polarised, cell with vacuum): from 64 s (52 atoms, 8 k-points, 5 steps) to 5.3 min (78 atoms, 20 k-points, 7 steps) on 16 vCPUs (AMD EPYC), summing to 9.7 min.", "r²SCAN+U single point, 16 runs (spin-polarised): from 12 s (26 atoms, 60 k-points) to 13 min (78 atoms, 108 k-points, cell with vacuum) on 16 vCPUs (AMD EPYC), summing to 39 min.", "r²SCAN+U single point with band energies, 4 runs (spin-polarised): from 12 s (26 atoms, 45 k-points, bands at 1 k-point) to 7.2 min (156 atoms, 10 k-points, bands at 17 k-points, cell with vacuum) on 16 vCPUs (AMD EPYC), summing to 15 min.", "HSE06 single point with band energies (26 atoms, 45 k-points, bands at 4 k-points, spin-polarised): 77 s on 16 vCPUs (AMD EPYC).", "HSE06 single point, 2 runs (52 atoms, spin-polarised, cell with vacuum): 3.4 min (6 k-points) and 8.9 min (12 k-points) on 16 vCPUs (AMD EPYC).", "r²SCAN+U relaxation in a fixed cell (104 atoms, 3 k-points, spin-polarised, cell with vacuum, 8 steps): 26 min on 16 vCPUs (AMD EPYC).", "r²SCAN+U relaxation in a fixed cell (156 atoms, 8 k-points, spin-polarised, cell with vacuum, 6 steps): 41 min on 32 vCPUs (AMD EPYC).", "HSE06 single point, with its SCF unconverged (104 atoms, 3 k-points, spin-polarised, cell with vacuum): 21 min on 32 vCPUs (AMD EPYC).", "HSE06 single point (104 atoms, 3 k-points, spin-polarised, cell with vacuum): 3.2 h on 32 vCPUs (AMD EPYC).", "Together these used 169 vCPU-hours.", "These runs were for 4 cuts of its faces together."]}}